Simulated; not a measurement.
{"formula": "Ba3CaPd", "space_group": "Pm-3m", "property": "optical response and colour of a metal", "method": {"name": "r²SCAN", "program": "dft", "known_error": "In our tests on 21 metals, its reflectance near 633 nm missed the measured one by 4 percentage points in the median, but by 19 to 28 in copper, TiN and AuAl₂, and in an earlier test by 38 in VN."}, "notes": ["The spectrum is that of independent particles, without local fields or spin–orbit coupling. The free electrons' damping isn't calculated, but taken as 0.1 eV. The transitions between bands are smeared by 0.1 eV, and their lifetimes, which would smooth peaks and dips, are left out.", "A reflectance is a flat surface's at normal incidence, and the colour is that of its mirror reflection in daylight. They and ε are means over polarisations. The film is free-standing and has that mean ε, and the sunlight is AM1.5G. The sphere is far smaller than the wavelength, and a value for a range is a mean over photon energy. The dip is the lowest clear local minimum from 390 to 750 nm, and its place is only rough.", "The lowest plasmon is taken as the first energy at which ε₁ rises through zero with an ε₂ under 2, or under 5 if that zero is sharp. The strongest peak of energy loss can lie far higher."], "structure": {"cell": {"a": 6.328}, "sites": [["Ba", "3c", 0, 0.5, 0.5], ["Ca", "1a", 0, 0, 0], ["Pd", "1b", 0.5, 0.5, 0.5]], "relaxed_in": "r²SCAN", "starting_structure": "a calculated one from the Alexandria database"}, "values": {"unscreened_plasma_energy_of_free_electrons_eV": 2.54, "lowest_plasmon_eV": 6.98, "interband_onset_eV": null, "reflectance_percent": {"450 nm": 35, "550 nm": 57, "633 nm": 63, "650 nm": 65}, "permittivity_at_633_nm": {"ε1": -6.7, "ε2": 6.9}, "dip_in_reflectance": {"wavelength_nm": 480, "reflectance_percent": 30}, "interband_ε2": {"0.5 eV": 34, "0.75 eV": 43, "1 eV": 22, "1.25 eV": 21, "1.5 eV": 12, "2 eV": 6.6, "3 eV": 4.9, "5 eV": 2.9}, "plasmonic_quality_−ε1/ε2_at_633_nm": 0.97, "colour_CIELAB": {"L*": 79, "a*": 2, "b*": 23, "C*": 24}, "sunlight_absorbed_by_an_opaque_piece_percent": 44, "daylight_through_a_10_nm_film_percent": 60, "absorption_of_a_small_sphere_in_water_um2_per_um3": {"400 to 700 nm": 45, "700 to 1350 nm": 8.6}, "mean_interband_ε2_from_800_to_2500_nm": 26}, "ground_state": {"method": "r²SCAN", "program": "dft", "energy_above_hull_meV_per_atom": 58, "magnetic_order": "none"}, "notes_on_the_results": {"notes": ["The mean ε₁ first rises through zero at 0.44 eV, but with an ε₂ of 40 that is too damped to count as a plasmon. The lowest zero that is sharp, or has little loss, is the plasmon at 6.98 eV.", "Up to 8 eV, the mean ε₂ of the transitions between bands has local peaks of 43 at 0.7 eV, 5.5 at 2.8 eV, 4.0 at 4.1 eV and 1.0 at 7.4 eV. It is already over 1 at 0.3 eV, the lowest energy that is looked at, so no onset is given. A clear window, in which it stays under 1 just above the plasmon, is looked for only where the plasmon lies under 5 eV.", "Between 0.5 and 5 eV, a small sphere of it in water absorbs with its most prominent peak at 2.37 eV, where its cross-section for each volume is 70 μm² per μm³ and ε is −2.8 + 3.4i. By 5 eV that cross-section has risen further, to 104. The sphere's plasmon needs ε₁ near −3.5 and a small ε₂."]}, "run_times": {"this_property": ["r²SCAN single point with independent-particle optics (5 atoms, 256 k-points, 121 bands, k·p interpolation between the k-points): 37 s on 4 vCPUs (AMD EPYC)."]}}